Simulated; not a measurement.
{"formula": "Sr2LaSbO6", "space_group": "Fm-3m", "property": "electric field gradients and quadrupole couplings", "method": {"name": "r²SCAN", "program": "dft", "known_error": "In our tests on 74 crystals, 83 quadrupole couplings of various elements lay typically 10% from the measured ones, and within 25% four times in five, though small ones can be far off."}, "notes": ["The gradients are for atoms at rest. Vzz is the tensor's principal value of largest size. A coupling is the size of eQVzz/h, for the isotope's tabulated quadrupole moment Q (Stone, IAEA, INDC(NDS)-0833, 2021).", "Spin–orbit coupling is left out, which can move the gradients at and beside Sb. In our tests it moved some heavy elements' by next to nothing, and Bi's in Bi₂Se₃ by over half.", "The remaining notes are on the crystal's structure and ground state.", "The gap in r²SCAN is typically 20 to 30% too narrow, by our tests."], "caution": "The crystal's structure or ground state is in some doubt; see the notes after the results.", "values": {"sites": {"Sr": {"Vzz_1e21_V_per_m2": 0.0}, "La": {"Vzz_1e21_V_per_m2": 0.0}, "Sb": {"Vzz_1e21_V_per_m2": 0.0}, "O": {"Vzz_1e21_V_per_m2": 4.33, "asymmetry": 0.0, "Vzz_axis": "along ⟨100⟩ (towards a neighbouring Sb)", "isotope": "17O", "quadrupole_coupling_size_MHz": 2.68, "highest_NQR_line_MHz": 0.804}}}, "structure": {"cell": {"a": 8.568}, "sites": [["Sr", "8c", 0.25, 0.25, 0.25], ["La", "4a", 0, 0, 0], ["Sb", "4b", 0.5, 0.5, 0.5], ["O", "24e", 0.2699, 0, 0]], "relaxed_in": "r²SCAN", "starting_structure": "a calculated one from the Materials Project"}, "ground_state": {"method": "r²SCAN", "program": "dft", "energy_above_hull_meV_per_atom": 104, "magnetic_order": "none"}, "notes_on_the_results": {"notes": ["Among the atoms of O, Vzz lies along 3 different directions.", "By Löwdin's projections, O's p orbital along the axis of Vzz holds 1.56 electrons, and the two across it 1.74 each on average. These counts move charge from anions to cations, so they compare only between sites with like neighbours, and to about 0.03 electron. In our tests an imbalance of under 0.2 electron followed the gradient poorly.", "The remaining notes are on the crystal's structure and ground state.", "The crystal lies 104 meV per atom above another structure of this formula, one from the Materials Project in space group P2_1/c."]}, "run_times": {"this_property": ["r²SCAN single point with electric field gradients (10 atoms, 6×6×6 k-mesh): 9 s on 4 vCPUs (Intel Xeon).", "r²SCAN single point (10 atoms, 6×6×6 k-mesh): 10 s on 4 vCPUs (Intel Xeon).", "Together these used 76 vCPU-seconds."]}}